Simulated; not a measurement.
{"formula": "Ca3MgTe4", "space_group": "P4/mmm", "property": "Bader charges", "method": {"name": "r²SCAN+rVV10, with Bader's analysis of the density", "program": "our DFT code", "known_error": "In our tests on over 100 crystals, our DFT code's and VASP's mean charges of an element differed by 0.01 e in the median, and by about 0.3 e at most, in perchlorates, where our DFT code's match a calculation with all the electrons."}, "notes": ["Sites are numbered by element in the order of the structure's list, and are given only where an element's atoms differ by 0.05 e or more.", "A Bader charge is not an oxidation state: in a salt it's usually smaller, and in an alloy it also counts how the atoms share the space.", "Our own script averages the atoms' charges, and gives any maximum of the density on a bond between two like atoms of a non-metal or metalloid to those atoms.", "The values leave out spin–orbit coupling.", "The remaining notes are on the crystal's structure and ground state.", "The gap in r²SCAN+rVV10 is typically 20 to 30% too narrow, by our tests.", "With spin–orbit coupling a gap in r²SCAN+rVV10 is usually too narrow, so it needn't be nearer the real one than the gap without."], "values": {"mean_charges_e": {"Ca": 1.47, "Mg": 1.64, "Te": -1.51}, "charges_of_unlike_sites_e": {"Te1": -1.48, "Te2": -1.57, "Te3": -1.5}, "mean_basin_volumes_Å3": {"Ca": 14.4, "Mg": 7.6, "Te": 48.4}}, "structure": {"cell": {"a": 4.432, "c": 12.46}, "sites": [["Ca", "1a", 0, 0, 0], ["Ca", "2h", 0.5, 0.5, 0.2533], ["Mg", "1b", 0, 0, 0.5], ["Te", "1c", 0.5, 0.5, 0], ["Te", "1d", 0.5, 0.5, 0.5], ["Te", "2g", 0, 0, 0.259]], "relaxed_in": "r²SCAN+rVV10", "starting_structure": "a calculated one from the Alexandria database"}, "ground_state": {"method": "r²SCAN+rVV10", "program": "our DFT code", "energy_above_hull_meV_per_atom": 36, "magnetic_order": "none"}, "run_times": {"this_property": ["Our DFT code, r²SCAN+rVV10 single point with Bader charges (8 atoms, 144 k-points): 17 s on 4 vCPUs (AMD EPYC)."]}}